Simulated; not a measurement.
{"formula": "CsNa2PuCl6", "space_group": "R3", "property": "refractive index and optical absorption", "method": {"name": "r²SCAN+rVV10 by independent particles, moved to HSE06's gap, without excitons, local fields, phonons or spin–orbit coupling", "program": "dft", "known_error": "We have no test on magnets, and in our tests on 54 other crystals with direct gaps over 1.2 eV, it missed the refractive index measured below the gap by 3% on average."}, "notes": ["Spin–orbit coupling, which is left out, splits a partly filled f shell, and may change the gap and this spectrum markedly.", "The onsets share the error of HSE06's gap. We have no test on such magnets, and in our tests on four magnetic dioxides of actinides HSE06 missed the measured gap by 0.3 eV on average.", "Coordinates of k are in the reciprocal axes of the conventional cell.", "The remaining notes are on the crystal's structure and ground state.", "A partly filled 5f shell has several states in r²SCAN, and a calculation can end in one that is up to 0.1 eV per atom above the lowest, with another gap and another ranking of the magnetic orders.", "r²SCAN puts the filled 5f levels of plutonium too high and the empty ones too low, so the real gap may be much wider than r²SCAN's, as it was by 1.5 to 2 eV in our tests of three dioxides.", "With spin–orbit coupling a gap in r²SCAN+rVV10 is usually too narrow, so it needn't be nearer the real one than the gap without.", "r²SCAN+rVV10 can choose the wrong magnetic order, or give one to a crystal that really has none."], "caution": "Some of these results are doubtful; see the notes after them.", "structure": {"cell": {"a": 7.191, "c": 19.561}, "sites": [["Cs", "3a", 0, 0, 0], ["Na", "3a", 0, 0, 0.2174], ["Na", "3a", 0, 0, 0.7366], ["Pu", "3a", 0, 0, 0.541], ["Cl", "9b", 0.0007, 0.3366, 0.4743], ["Cl", "9b", 0.1301, 0.7842, 0.3015]], "relaxed_in": "r²SCAN+rVV10", "starting_structure": "a calculated one from the Alexandria database"}, "values": {"refractive_index_at_long_wavelengths": 1.61, "electronic_permittivity": 2.59, "refractive_index_at_589_nm": 1.63, "birefringence_at_long_wavelengths": 0.007, "birefringence_at_589_nm": 0.008, "abbe_number": 55, "onset_of_direct_absorption_at_1_per_μm_eV": 6.03, "onset_above_band_gap_eV": 2.32, "onset_of_direct_absorption_at_10_per_μm_eV": 6.26, "direct_absorption_at_589_nm_per_μm": 0, "efficiency_of_an_ideal_solar_cell_0.5_μm_thick_by_direct_absorption_percent": 0.1}, "ground_state": {"method": "r²SCAN+rVV10", "program": "dft", "energy_above_hull_meV_per_atom": 51, "magnetic_order": "ferromagnetic", "kind_of_order_is_decided_in_this_method": false}, "notes_on_the_results": {"notes": ["Every transition is moved up by 2.62 eV, which makes the least direct gap 3.72 eV, as in HSE06. That is also its band gap, to within 0.02 eV.", "The transition across r²SCAN+rVV10's least direct gap, at the zone-boundary point k = (0, 0.5, 1), is forbidden or nearly so: its Kane energy 2|p|²/m is under 0.01 eV. No transition at that point up to 3.0 eV higher has a mean Kane energy of 1 eV.", "Direct absorption that is under 1 per μm, but can still matter in a thick piece, begins at the least direct gap of 3.72 eV.", "Some polarisation reaches 1 per μm at 6.02 eV, and at 6.13 eV all of them do, a spread of 0.12 eV. By axis, it is first reached at 6.05 eV across c and 6.02 eV along c.", "Up to 11 eV, the mean ε₂, smoothed by 0.1 eV, has peaks of 0.90 at 6.6 eV and 0.50 at 8.2 eV.", "The shift exceeds the gap that it corrects, so the strength of the absorption near the edge is uncertain. Where that absorption is strong, the index is uncertain too, even at long wavelengths. In a magnet one shift for all transitions is crude, and those within an ion's own shell, which colour many such crystals, are missing. Its magnetic order, with its orbitals, has less symmetry than the given structure, and so adds to any difference between polarisations. Domains, or warmth, would average that part out. With Pu, spin–orbit coupling could lower the edge by anything from almost nothing to about 1.2 eV, and no value from this spectrum is corrected for that. If p, d or f levels of Pu form a band edge, spin–orbit coupling mixes them, which can brighten a weak or forbidden transition, though not one that parity forbids, and can shrink the spread between polarisations. r²SCAN+rVV10 misplaces the f levels of Pu, so the transitions from or to them are unreliable.", "The remaining notes are on the crystal's structure and ground state.", "The ground state's moments on plutonium are the spins alone, without the orbital moments that spin–orbit coupling brings. The real moments on plutonium, and their order, may be quite different, or they may vanish.", "The magnetic order is undecided, since the lowest states are too close to rank with confidence. The spins lie 7.1 Å or more apart and hardly couple, so they would be paramagnetic at all but the lowest temperatures.", "A distortion to a lower symmetry strains the crystal by up to 0.5% and shifts atoms by up to 0.03 Å, which is averaged out in the structure that is given."]}, "run_times": {"this_property": ["HSE06 single point with band energies, 2 runs (10 atoms, 3×3×3 k-mesh, bands at 8 k-points, spin-polarised): 7.0 to 7.7 min each on 16 vCPUs (Intel Xeon).", "PBEsol+U single point, 2 runs (10 atoms, 12 k-points, spin-polarised): 13 to 61 s each on 4 vCPUs (Intel Xeon).", "PBEsol+U search for the lowest filling of the orbitals (10 atoms, 12 k-points, spin-polarised, light settings): 87 s on 4 vCPUs (Intel Xeon).", "r²SCAN+rVV10 single point with independent-particle optics, 2 runs (10 atoms, 150 k-points, spin-polarised): 8.4 min (1 k-point for the optics, 29 empty bands) and 20 min (64 empty bands, k·p interpolation between the k-points) on 16 vCPUs (Intel Xeon).", "Together these used 12 vCPU-hours."]}}